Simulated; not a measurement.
{"formula": "LiCoO2", "space_group": "R-3m", "property": "the electronic and static permittivities, Born charges and optical vibrations at Γ", "method": {"name": "the dielectric response, starting from the crystal as relaxed in HSE06", "program": "our DFT code", "run_in": "HSE06", "as_run": ["Our DFT code calculated the response to a field and the vibrations at Γ by perturbation theory in HSE06, for the relaxed crystal."], "by_quantity": ["birefringence: HSE06, of the electrons alone, at long wavelengths; in size", "refractive index: HSE06, of the electrons alone, at long wavelengths"], "in_general": "Perturbation theory gives the electronic permittivity and, except in most magnets, the Born charges. Where it can't take the ground state's functional, another stands in. Harmonic vibrations give the ions' part. Against measurements, r²SCAN's electronic permittivity was typically 5% off (HSE06's 2%), at worst 31% high or 66% low, and the top frequency 3%. Across 120 crystals, r²SCAN's static permittivity was typically 4% off below 20, and 21% above. Our DFT code gives the electrons' response and force constants. A repeat uses VASP. Our own scripts take slopes where runs give only forces or Berry phases, impose symmetry and sum rules, find the modes, and apply Gonze and Lee's formulas."}, "notes": ["Our DFT code calculated the response to a field and the vibrations at Γ by perturbation theory in HSE06, for the relaxed crystal."], "values": {"electronic_permittivity": 4.86, "static_permittivity": 12.8, "refractive_index": 2.205, "birefringence": 0.497, "lowest_optical_vibration_at_Γ_in_cm⁻¹": 231, "highest_vibration_at_Γ_without_the_longitudinal_shift_in_cm⁻¹": 632, "highest_vibration_at_Γ_with_the_longitudinal_shift_in_cm⁻¹": 738}, "structure": {"cell": {"a": 2.796, "c": 14.003}, "sites": [["Li", "3a", 0, 0, 0], ["Co", "3b", 0, 0, 0.5], ["O", "6c", 0, 0, 0.239]], "relaxed_in": "HSE06", "starting_structure": "a measured one from the Crystallography Open Database"}, "notes_on_the_results": {"notes": ["Electronic permittivity ε∞, with the ions held: 5.56 in the plane of a and b and 3.46 along c, with a mean of 4.86. Well below the gap and above the vibrations, the mean gives a refractive index of 2.205, and the birefringence is 0.497, with the lower index for a field along c.", "Born charges in e, as means over directions: Li +1.31 (principal values +1.14, +1.14 and +1.66), Co +2.42 (principal values +1.08, +3.08 and +3.08), O −1.86 (principal values −2.11, −2.11 and −1.37).", "Static permittivity, with the ions free and the cell held: 14.5 in the plane of a and b and 9.25 along c, with a mean of 12.8. Of the 7.91 that the ions add to the mean, 3.65 comes from the vibration at 231 cm⁻¹ (kinetic energy 93% Li), 2.33 from that at 566 cm⁻¹ (65% O and 35% Co) and 1.82 from that at 402 cm⁻¹ (87% Li and 13% O). The polar vibrations' mean frequency, weighted by what each adds and taken over inverse squares, is 301 cm⁻¹.", "Optical vibrations at Γ, without the longitudinal shift, in cm⁻¹: 231* (×2), 402*, 519 (×2), 566* (×2), 628, 632*. Those marked * are infrared-active. The lowest one's kinetic energy is 93% Li, and the highest one's 55% O and 39% Co. With the field that a long polar wave brings, the highest frequency in any direction is 738 cm⁻¹, and that vibration's kinetic energy is 67% O and 27% Co."]}, "run_times": {"this_calculation": ["Our DFT code, HSE06 DFPT Γ-point phonons with their ground state (4 atoms, 500 k-points): 2.3 min on 16 vCPUs (Intel Xeon).", "Our DFT code, HSE06 single point (4 atoms, 196 k-points): 8 s on 16 vCPUs (AMD EPYC).", "Our DFT code, HSE06 DFPT permittivity and Born charges with their ground state (4 atoms, 196 k-points, 256-point k-mesh for the field's response in a reduced basis, 5×5×5 k-mesh for the exact exchange in that response): 2.6 min on 16 vCPUs (AMD EPYC).", "Together these used 81 vCPU-minutes."]}}